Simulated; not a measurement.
{"formula": "Ga7AlAs8", "space_group": "F-43m", "property": "vacancy", "of": {"defect": "Ga vacancy", "site": ["Ga", "4a", 0, 0, 0], "charge": 0}, "method": {"name": "r²SCAN supercell, relaxed in a fixed cell", "program": "dft", "known_error": "In 25 pure metals the vacancy's energy was 0.3 eV from the measured one on average and up to 1.1 eV off, and five vacancies other than O's in compounds with a gap were 0.2 to 1.1 eV too low; no alloy or metallic compound was checked, and of magnetic compounds only two oxides, whose O vacancies were 0.3 and 0.9 eV too high."}, "notes": ["It is in a supercell of 64 atoms that repeats every 11.3 Å.", "In the compound the chemical potential of Ga is at most its element's, and wherever it is lower, the vacancy costs less by as much.", "This functional tends to spread holes that may really be localised, with a distortion and a deep level, and no starting structure was made to localise a single one.", "Only the neutral defect was calculated, though in a crystal with a gap a charged one may cost less.", "An element's sites are numbered in the order in which the structure lists them."], "caution": "Some of these results are doubtful; see the notes after them.", "values": {"formation_energy_with_its_atom_put_in_its_element_eV": 3.79, "the_same_with_no_atom_moved_eV": 4.06, "element_as": "α-Ga (space group Cmce)", "change_of_net_moment_muB": null}, "structure": {"cell": {"a": 11.337}, "sites": [["Ga", "4a", 0, 0, 0], ["Ga", "24g", 0.0002, 0.25, 0.25], ["Al", "4b", 0.5, 0.5, 0.5], ["As", "16e", 0.3751, 0.3751, 0.3751], ["As", "16e", 0.875, 0.875, 0.875]], "relaxed_in": "r²SCAN", "starting_structure": "an ordered model of a disordered alloy, made by putting other elements into a structure from the Materials Project or the Crystallography Open Database and relaxing it with the learned potential PET-OMat"}, "ground_state": {"method": "r²SCAN", "program": "dft", "energy_above_hull_meV_per_atom": 1, "magnetic_order": "none"}, "notes_on_the_results": {"notes": ["Of the sites that DFT relaxed, the cheapest is Ga1. The energy with no atom moved is rough, since it adds the gain by relaxing as found on the relaxation's coarser k-points.", "Relaxing moves the nearest atoms: 4 As by 0.21 Å inwards.", "It has no moment in this cell, where both spins share an odd number of electrons equally, though a lone vacancy would have at least one unpaired. The crystal's gap in r²SCAN is 1.08 eV, and the vacancy leaves 3.0 holes in the valence band or near it. Electrons or holes crowd the band of so small a cell, and an estimate of that, 0.06 eV, has been taken off the energy.", "The final run's finer k-points raised the vacancy's energy by 0.32 eV, which is included. A learned potential (PET-OMat) gave DFT its first guesses, and found no other low minimum by pushing the atoms around this vacancy. Four further starting structures for DFT had a new bond between two of the vacancy's anions. Those gave no clearly lower form. Also relaxed: Ga2, 0.03 eV higher (its largest move is As's 0.20 Å).", "The remaining notes are on the crystal's structure and ground state.", "At its size, the gap in r²SCAN is typically 20 to 40% too narrow, by our tests, and can be under half the real one."]}, "run_times": {"this_property": ["The learned potential PET-OMat, relaxations of a supercell with a vacancy (63 atoms, 2 defect positions): 37 s on 16 vCPUs (Intel Xeon).", "r²SCAN relaxation in a fixed cell, 13 runs (4 k-points): from 19 s (63 atoms, 5 steps) to 63 s (63 atoms, spin-polarised, 4 steps) on 16 vCPUs (AMD EPYC), summing to 8.0 min.", "r²SCAN single point, 5 runs: from 7 s (16 atoms, 16 k-points) to 68 s (63 atoms, 4 k-points, spin-polarised) on 4 vCPUs (AMD EPYC), summing to 3.7 min.", "r²SCAN single point, 14 runs (63 atoms, spin-polarised): from 22 s (4 k-points) to 2.8 min (3×3×3 k-mesh) on 16 vCPUs (AMD EPYC), summing to 13 min.", "Together these used 6.0 vCPU-hours.", "Its runs, timed or not, include those on the perfect crystal, but not any shared ones behind its element's energy."]}}